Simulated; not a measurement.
{"formula": "ScTiS3", "space_group": "C2/m", "property": "electric field gradients and quadrupole couplings", "method": {"name": "r²SCAN", "program": "dft", "known_error": "In our tests on 74 crystals, none a known magnet or with a U, 83 quadrupole couplings lay typically 10% from the measured ones, but small ones can be far off, and in four salts with nearly degenerate d orbitals Fe's Mössbauer splittings were mostly 1.6 to 3 times too large."}, "notes": ["The gradients are for atoms at rest. Vzz is the tensor's principal value of largest size. A coupling is the size of eQVzz/h, for the isotope's tabulated quadrupole moment Q (Stone, IAEA, INDC(NDS)-0833, 2021). A site's number counts its element's sites in the structure's order.", "The gradients are those of the magnetic state, whose order, uneven filling of the orbitals or slight distortion can give a site a gradient or an asymmetry that the structure's symmetry forbids. Where it makes a site's atoms differ, the largest is given. An NQR line leaves out the hyperfine field of that order, which would split it.", "The remaining notes are on the crystal's structure and ground state.", "Without a U, r²SCAN can turn an insulating sulfide or selenide with moments into a metal, as r²SCAN did GaV₄S₈ in our tests, though most such metals had no gap in HSE06 either.", "r²SCAN can give a metal moments that are too large, or that the real one lacks, and can choose the wrong order."], "caution": "Some of these results are doubtful; see the notes after them.", "values": {"sites": {"Sc": {"Vzz_1e21_V_per_m2": 0.61, "asymmetry": 0.09, "Vzz_axis": "towards a neighbouring S", "isotope": "45Sc", "quadrupole_coupling_size_MHz": 3.24, "highest_NQR_line_MHz": 0.693}, "Ti": {"Vzz_1e21_V_per_m2": 2.29, "asymmetry": 0.93, "isotope": "49Ti", "quadrupole_coupling_size_MHz": 13.7, "highest_NQR_line_MHz": 2.66}, "S1": {"Vzz_1e21_V_per_m2": -2.87, "asymmetry": 0.15, "isotope": "33S", "quadrupole_coupling_size_MHz": 4.81, "highest_NQR_line_MHz": 2.42}, "S2": {"Vzz_1e21_V_per_m2": -2.19, "asymmetry": 0.39, "isotope": "33S", "quadrupole_coupling_size_MHz": 3.68, "highest_NQR_line_MHz": 1.89}}}, "structure": {"cell": {"a": 6.161, "b": 10.901, "c": 6.162, "beta": 108.99}, "sites": [["Sc", "4g", 0, 0.1638, 0], ["Ti", "4h", 0, 0.3449, 0.5], ["S", "4i", 0.2615, 0, 0.2535], ["S", "8j", 0.2447, 0.1761, 0.7372]], "relaxed_in": "r²SCAN", "starting_structure": "a calculated one from the Alexandria database"}, "ground_state": {"method": "r²SCAN", "program": "dft", "energy_above_hull_meV_per_atom": 70, "magnetic_order": "antiferromagnetic"}, "notes_on_the_results": {"notes": ["At Ti, S1 and S2, a coarser mesh of k-points may change the gradient by up to a quarter, or by 0.04 × 10²¹ V/m² where it is small.", "Where the asymmetry is near 1, Vzz's sign and axis say little."]}, "run_times": {"this_property": ["r²SCAN single point with electric field gradients, 2 runs (20 atoms, spin-polarised): 76 s (256 k-points) and 2.9 min (540 k-points) on 16 vCPUs (AMD EPYC)."]}}